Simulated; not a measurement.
{"fragment": "F2", "formula": "F2", "face": "tetragonal WSi₂(112)", "about": "Part of a network of reactions for the thermal atomic layer deposition of WSi2 on itself. The slab was cut from the crystal at rev-vdW-DF2's lattice (a = 3.226, c = 7.858 Å), and is 8.4 Å thick, with its lowest 57% of atoms held and Si outermost. In rev-vdW-DF2 it had the lowest surface energy of 19 endings of 9 low-index faces that aren't polar, each in its smallest cell, at chemical potentials midway between those of the film's equilibria with its two neighbouring solids. In rev-vdW-DF2's tests of this slab with Cl, CO and an adatom, a finer k-mesh than the energies' moved an energy of adsorption by up to 0.005 eV (0.3%), a wider cell (where the site was the same) by 0.04 eV (2.4%), and more held layers by 0.09 eV (5.5%), where the percentages are of those energies' mean size. Its outer atoms shift off their symmetric places, in patterns that lie within 0.02 eV a cell of one another. The film is taken to be this form of the crystal, though it may grow in another, or be amorphous.", "method": "Plane-wave PAW DFT. rev-vdW-DF2 made the structures and vibrations, from starts that learned potentials proposed, and r²SCAN+rVV10, optB88-vdW and RPBE are single points on those structures. optB88-vdW is close kin to rev-vdW-DF2, so their agreement shows little, and RPBE has no dispersion, so it binds large fragments too weakly. A star marks what is adsorbed. Each fragment is alone in its cell on a clean face, where a film that grows is crowded and rough. Energies are electronic, with no zero-point energy unless they say so. The slab is W24Si60, with its lowest 48 atoms held, in a cell of 1.24 nm² by 25 Å, with a dipole correction. Its k-mesh is 2×2 shifted for structures and 3×3 for energies, which are extrapolated from a Gaussian smearing of 0.2 eV. Each energy had a search for lower electronic states. rev-vdW-DF2's also tested for a magnet, and the other methods have spin only where it found one. Free molecules and solids were relaxed in rev-vdW-DF2 too, in cells and meshes of their own, and each method has one cutoff for them and the slab. Atoms count as bonded within 1.22 times the sum of their covalent radii plus 0.1 Å, and hollows of different stacking aren't told apart. Wavenumbers are with the slab held still, so by the reduced mass the stretch of a bond to one of its atoms is too low, by up to about half where that atom is much the lighter.", "search": "The learned potential PET-MAD relaxed 40 starts, which were made by docking it at random sites. Another learned potential relaxed 48 more starts. DFT relaxed 3 of the proposed structures.", "known_errors": ["Against 9 binding energies of H, O and small molecules on Ru, Rh and Ir, derived from measurements, the mean absolute error was 0.33 eV (29% of the mean size) in rev-vdW-DF2, 0.49 (43%) in r²SCAN+rVV10, 0.33 (29%) in optB88-vdW and 0.29 (25%) in RPBE. In rev-vdW-DF2, all of them were too strong. RPBE's error is mostly that of NH₃ and two alkanes, which it binds too weakly or not at all. In rev-vdW-DF2, 7 differences between them of over 0.2 eV (0.61 on average) were 25% off, and 100% had the right sign. So rev-vdW-DF2 missed our pass mark (0.2 eV and 25%, with differences under 50% off and 85% right in sign). Trends between faces are barely tested. No measured case had a halogen, a precursor or a large ligand, or was on Mo or a compound.", "A random 75 early fragments were searched again, about three times as hard and from another seed. In rev-vdW-DF2 that found a state over 0.1 eV lower (3% of a mean formation energy) in 6 of them, by at most 0.8 eV. The larger ones among them had had about 50 to 65 starts on PET-MAD, where later ones have 112."], "first_starts_that_became_something_else_on_PET-MAD": {"2 F*": 40}, "outcome": "No minimum was found in which it stays whole. In rev-vdW-DF2 the lowest of its starts relaxed to 2 F*.", "run_times": ["a search for a fragment's poses with the learned potential PET-MAD (86 atoms): 198 s on 16 vCPUs (AMD EPYC).", "relaxations with a learned potential, and not DFT (86 atoms): 10 s on one shared H100.", "rev-vdW-DF2 relaxation of a slab, 4 runs (84 to 86 atoms): 26 to 261 s each on 16 vCPUs (AMD EPYC).", "rev-vdW-DF2 single point on a slab, with a search for lower electronic states, 2 runs (84 atoms): 16 to 170 s each on 16 vCPUs (AMD EPYC).", "r²SCAN+rVV10 single point on a slab, with a search for lower electronic states (84 atoms): 82 s on 16 vCPUs (AMD EPYC).", "optB88-vdW single point on a slab, with a search for lower electronic states (84 atoms): 29 s on 16 vCPUs (AMD EPYC).", "RPBE single point on a slab, with a search for lower electronic states (84 atoms): 19 s on 16 vCPUs (AMD EPYC)."]}